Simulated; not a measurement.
{"formula": "Sr5Ca4", "space_group": "I4/mmm", "property": "electric field gradients and quadrupole couplings", "method": {"name": "r²SCAN", "program": "dft", "known_error": "In our tests on 74 crystals, none a known magnet or with a U, 83 quadrupole couplings lay typically 10% from the measured ones, but small ones can be far off, and in four salts with nearly degenerate d orbitals Fe's Mössbauer splittings were mostly 1.6 to 3 times too large."}, "notes": ["The gradients are for atoms at rest. Vzz is the tensor's principal value of largest size. A coupling is the size of eQVzz/h, for the isotope's tabulated quadrupole moment Q (Stone, IAEA, INDC(NDS)-0833, 2021). A site's number counts its element's sites in the structure's order.", "The gradients are those of the magnetic state, whose order, uneven filling of the orbitals or slight distortion can give a site a gradient or an asymmetry that the structure's symmetry forbids. Where it makes a site's atoms differ, the largest is given. An NQR line leaves out the hyperfine field of that order, which would split it."], "caution": "Some of these results are doubtful; see the notes after them.", "values": {"sites": {"Sr1": {"Vzz_1e21_V_per_m2": 0.84, "asymmetry": 0.0, "isotope": "87Sr", "quadrupole_coupling_size_MHz": 6.17, "highest_NQR_line_MHz": 1.03}, "Sr2": {"Vzz_1e21_V_per_m2": -0.7, "asymmetry": 0.75, "isotope": "87Sr", "quadrupole_coupling_size_MHz": 5.15, "highest_NQR_line_MHz": 0.818}, "Ca": {"Vzz_1e21_V_per_m2": -0.09, "asymmetry": 0.84, "Vzz_axis": "along c", "isotope": "43Ca", "quadrupole_coupling_size_MHz": 0.088, "highest_NQR_line_MHz": 0.017}}}, "structure": {"cell": {"a": 12.41, "c": 5.884}, "sites": [["Sr", "2a", 0, 0, 0], ["Sr", "8h", 0.3309, 0.3309, 0], ["Ca", "8i", 0.3421, 0, 0]], "relaxed_in": "r²SCAN", "starting_structure": "a calculated one from the Alexandria database"}, "ground_state": {"method": "r²SCAN", "program": "dft", "energy_above_hull_meV_per_atom": 27, "magnetic_order": "ferromagnetic", "kind_of_order_is_decided_in_this_method": false}, "notes_on_the_results": {"notes": ["At Sr1 and Sr2, a coarser mesh of k-points may change the gradient by up to a quarter, or by 0.04 × 10²¹ V/m² where it is small.", "Where the asymmetry is near 1, Vzz's sign and axis say little.", "The remaining notes are on the crystal's structure and ground state.", "The magnetic order is undecided, since the lowest states are too close to rank with confidence. DFT often gives a metal weak moments that the real one lacks, so this one's may not be real."]}, "run_times": {"this_property": ["r²SCAN single point with electric field gradients, 2 runs (9 atoms, spin-polarised): 55 s (375 k-points) and 91 s (1,029 k-points) on 16 vCPUs (AMD EPYC)."]}}